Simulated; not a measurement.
{"formula": "MgFe2O4", "space_group": "Imma", "property": "the elastic constants, and the bulk, shear and Young's moduli", "method": {"name": "small strains, starting from the crystal as relaxed in RPBE", "program": "our DFT code", "run_in": "RPBE", "as_run": ["Our DFT code strained the relaxed crystal, in RPBE."], "by_quantity": ["elastic constant C₁₁, elastic constant C₁₂, elastic constant C₁₃, elastic constant C₃₃, elastic constant C₄₄, elastic constant C₆₆: RPBE; in the model cell's axes, which needn't be the real crystal's"], "in_general": "The cell is strained slightly along each independent direction, its atoms are relaxed, and the elastic constants are read from the stresses, in the ground state's own method and magnetic order. The moduli are Hill's means for a dense polycrystal at 0 K. They say how a perfect crystal gives at first, and nothing of when it yields or breaks. Our DFT code, VASP or ABINIT gives the forces and stresses, and our own scripts fit the constants to them. Outside our DFT code they also relax the atoms, and they correct VASP's stress for its cutoff.", "caveats": ["The ground state's runs didn't search the filling of the open d or f shell, so a state of lower energy, perhaps with a gap, may have been missed.", "The real crystal is a cubic spinel that is mostly inverse, with Mg and Fe mixed on the octahedral sites. This is an ordered model of the wholly inverse one, in Imma, whose a and b axes lie at 45° to the cube's."]}, "notes": ["Our DFT code strained the relaxed crystal, in RPBE."], "structure": {"cell": {"a": 5.99, "b": 6.05, "c": 8.447}, "sites": [["Mg", "4a", 0, 0, 0], ["Fe", "4c", 0.25, 0.25, 0.25], ["Fe", "4e", 0, 0.25, 0.62], ["O", "8h", 0, 0.0107, 0.2511], ["O", "8i", 0.2421, 0.25, 0.0142]], "relaxed_in": "RPBE", "starting_structure": "a guess, made by putting its elements into the structure of NiFe2O4 from the Materials Project"}, "values": {"bulk_modulus_in_GPa": 147, "shear_modulus_in_GPa": 69, "Young's_modulus_in_GPa": 180}, "notes_on_the_results": {"notes": ["Elastic constants in GPa (atoms relaxed under strains of about 2%, x along a and y in the plane of a and b): C₁₁ = 240, C₁₂ = 81.5, C₁₃ = 106, C₂₂ = 251, C₂₃ = 119, C₃₃ = 223, C₄₄ = 85.6, C₅₅ = 83.6, C₆₆ = 51.1.", "A polycrystal, by Hill's mean: bulk modulus 147 GPa, shear modulus 69.4 GPa, Young's modulus 180 GPa, Poisson's ratio 0.30."]}, "run_times": {"this_calculation": ["Our DFT code, RPBE relaxation in a fixed cell for the elastic constants, 7 runs (14 atoms, 12×12×12 k-mesh, spin-polarised): from 72 s (2 steps) to 8.3 min (5 steps) on 16 vCPUs, summing to 31 min."]}}